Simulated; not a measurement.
{"formula": "ZrP2S6", "space_group": "P4_2/m", "property": "point defect", "of": {"defect": "Se on S's site", "site": ["S", "4j", 0.1807, 0.8405, 0]}, "method": {"name": "r²SCAN supercell at one k-point, searched from several starting structures in PBEsol, corrected for its size, and set against HSE06's band edges", "program": "VASP 6.6.1, with our DFT code for the band edges and the permittivity, and pydefect 0.10.1 for the correction", "known_error": "This sort of defect wasn't checked systematically, but donors' levels deeper than 0.1 eV were 0.4 eV from measured ones on average, and anion vacancies' 0.6 eV; formation energies were 0.5 eV off for Schottky and Frenkel pairs, nearly all in halides, and a like calculation of neutral oxygen vacancies was 0.8 eV off."}, "notes": ["The remaining notes are on the crystal's structure and ground state.", "The gap in r²SCAN is typically 20 to 30% too narrow, by our tests."], "caution": "Some of these results are doubtful; see the notes after them.", "values": {"host_band_gap_eV": 2.5, "stable_charges": [2, 0], "transition_levels": [{"charges": "+2/0", "above_valence_band_eV": 0.15, "below_conduction_band_eV": 2.36}], "formation_energy_with_fermi_level_at_valence_band_top_eV": {"+2": -0.32, "0": -0.02, "-1": 2.81, "-2": 5.41}, "formation_energy_with_fermi_level_in_mid_gap_eV": -0.02, "growth_for_these_energies": {"favours_the_defect": "most", "chemical_potentials_from_elements_at_0_K_eV": {"Se": -0.02, "S": -0.33}, "in_equilibrium_with": ["solid ZrP₂Se₆ (structure by analogy)"]}}, "structure": {"cell": {"a": 6.8, "c": 9.548}, "sites": [["Zr", "2e", 0, 0, 0.25], ["P", "4j", 0.0554, 0.3431, 0], ["S", "4j", 0.1807, 0.8405, 0], ["S", "8k", 0.207, 0.3066, 0.1791]], "relaxed_in": "r²SCAN", "starting_structure": "a calculated one from the Materials Project"}, "ground_state": {"method": "r²SCAN", "program": "our DFT code", "energy_above_hull_meV_per_atom": 0, "magnetic_order": "none"}, "notes_on_the_results": {"notes": ["Charges from +2 to −2 were calculated, in a supercell of 54 atoms whose images lie 9.6 Å apart. There, at one mean-value k-point, away from Γ, VASP relaxed 16 defect structures with PBEsol, and then, with r²SCAN, the best at each charge that the defect held. A relaxation stops, often at its first step in the second functional, once it is predicted to gain under 4 meV more in the first or 8 meV in the second, and that gain is counted. One that runs out of steps may have up to 50 meV left. The size correction (after Kumagai and Oba) uses a static permittivity of 7.3 to 11.9 by axis. Of two sites it is on the one that is lowest at a charge of 0, by 0.08 eV in PBEsol. Its other charges were started only there, and on another site its levels may differ.", "Aligned by the mean electrostatic potential, HSE06's valence-band top lies 0.38 eV below r²SCAN's, and its conduction-band bottom 0.21 eV above r²SCAN's, whose gap is 1.92 eV with the supercell's settings. Unless it is said below, a deep level stays put while those edges move, so its depth changes by that edge's shift.", "The level (+2/0) takes more than one electron at once (negative U), and there the charge +1 lies 0.10 eV higher with its hole self-trapped (and its self-interaction taken out). No negative state was found to be stable in the gap (though the crossing (0/−1) lies only 0.33 eV inside the conduction band).", "At a charge of 0, it has 1 P at 2.19 Å, where S had 1 P at 2.03 Å. At a charge of +2, it has 1 S at 2.31 Å and 1 P at 2.35 Å, where S had 1 P at 2.03 Å, and lies 1.1 Å off the site.", "At a charge of −2 it or the atoms near it can rearrange, but the best such structure that was found misses being stable by 0.43 eV where it comes nearest: it has 1 P at 2.32 Å and 1 Zr at 2.81 Å, where S had 1 P at 2.03 Å and 1 Zr at 2.90 Å, and lies 0.7 Å off the site.", "That near the valence-band top, and at so high a charge, (+2/0) may not lie in the gap at all, given the error of the correction for the cell's size.", "These further numbers aren't settled. The distortion that traps the hole costs 0.45 eV, so that its light would peak at 2.01 eV.", "With the Fermi level at the valence-band top, the formation energy is −0.07 eV at a charge of +1. By these runs that charge is never stable.", "With the Fermi level less than 0.16 eV above the valence-band top its energy is below zero, so it would form until it had pushed the Fermi level back. When neutral it costs about nothing, so it mixes freely with the host.", "The level (+2/0) lies inside r²SCAN's own valence band, and would leave the gap if it moved with that edge to HSE06's. An electron that might trap itself beside it wasn't sought. Only the nearest neighbours are listed, so longer bonds may be left out. HSE06 often makes so wide a gap too narrow, by a few tenths of an eV or, in the widest, by over 2 eV, so levels may lie further from one edge or both than is given, and one just inside the true gap may be missed. The edges' error also passes into the formation energies of charged states, and of those with a shallow or localised carrier.", "Another form of this crystal is 1 meV per atom lower, so this one may be unstable to a distortion that this supercell can't hold."]}, "run_times": {"this_property": ["Our DFT code, r²SCAN single point (18 atoms, 36 k-points): 9 s on 4 vCPUs (AMD EPYC).", "Our DFT code, HSE06 single point with band energies (18 atoms, 32 k-points, bands at 2 k-points): 99 s on 16 vCPUs (AMD EPYC).", "Our DFT code, r²SCAN single point with band energies (18 atoms, 54 k-points, bands at 4 k-points): 12 s on 4 vCPUs (AMD EPYC).", "Our DFT code, r²SCAN DFPT Γ-point phonons, permittivity and Born charges with their ground state (18 atoms, 36 k-points, further k-points of its own for the field's response): 63 s on 16 vCPUs (AMD EPYC).", "pydefect, finite-size charge corrections, 29 runs: 2 to 9 s each on 4 vCPUs (Intel Xeon), summing to 1.9 min.", "Its runs, timed or not, include those on the perfect crystal, and any on an element, but not those behind its hull of competing phases."]}}